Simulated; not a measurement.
{"formula": "BiVO4", "space_group": "I4_1/a", "property": "point defect", "of": {"defect": "interstitial H"}, "method": {"name": "DD-RSH-CAM supercell at one k-point, with the atoms held where r²SCAN left them after a search in PBEsol, and corrected for its size", "program": "Our DFT code for the hybrid's energies, with VASP 6.6.1 for the search and the defect's orbitals, our DFT code for the band gap and the permittivities, and pydefect 0.10.1 for the correction", "known_error": "This sort of defect wasn't checked systematically, but donors' levels deeper than 0.1 eV were 0.4 eV from measured ones on average, and anion vacancies' 0.2 eV. Those checks against measurement, and any on this hybrid's levels in the notes, took its energies from VASP, and weren't repeated with our DFT code's, which are used here."}, "notes": ["Charges from +1 to −1 were calculated, in a supercell of 60 atoms whose images lie 10.0 Å apart. There, at one mean-value k-point, away from Γ, VASP relaxed twelve defect structures with PBEsol, and then, with r²SCAN, the best at each charge that the defect held. A relaxation stops, often at its first step in the second functional, once it is predicted to gain under 4 meV more in the first or 8 meV in the second, and that gain is counted. One that runs out of steps may have up to 50 meV left. The size correction (after Kumagai and Oba) uses a static permittivity of 67 to 90 by axis.", "Only its likeliest places were calculated, so a lower one may have been missed. Only the nearest neighbours are listed, so longer bonds may be left out.", "The remaining notes are on the crystal's structure and ground state.", "With spin–orbit coupling a gap in r²SCAN is usually too narrow, so it needn't be nearer the real one than the gap without."], "caution": "Some of these results are doubtful; see the notes after them.", "values": {"host_band_gap_eV": 3.9, "stable_charges": [1, 0], "transition_levels": [{"charges": "+1/0", "above_valence_band_eV": 1.85, "below_conduction_band_eV": 2.05}]}, "structure": {"origin_choice": 2, "cell": {"a": 5.121, "c": 11.621}, "sites": [["Bi", "4a", 0, 0.25, 0.125], ["V", "4b", 0, 0.25, 0.625], ["O", "16f", 0.1391, 0.0011, 0.7037]], "relaxed_in": "r²SCAN", "starting_structure": "a calculated one from the Materials Project"}, "ground_state": {"method": "r²SCAN", "program": "our DFT code", "energy_above_hull_meV_per_atom": 0, "magnetic_order": "none"}, "notes_on_the_results": {"notes": ["VASP then ran DD-RSH-CAM on three of the defect's structures and on the perfect cell, with the atoms held. Those are the states that were stable in r²SCAN or might become so, and the hybrid hasn't tested any other charge. The valence-band top is the perfect cell's highest level, moved by r²SCAN's step from its k-point to the true top, and the gap of 3.9 eV is DD-RSH-CAM's by our DFT code. These values leave out spin–orbit coupling, which narrows the ground state's gap by 0.14 eV. DD-RSH-CAM's share of exact exchange falls from 100% at short range to 16% at long range, which is the inverse of the crystal's electronic permittivity, and is half way between at 0.4 Å. Where a band edge is made of d levels whose shell isn't full, DD-RSH-CAM's gap can be far too wide: by 1 to 3 eV in the monoxides from MnO to NiO (Liu et al., 2020, J. Phys.: Condens. Matter 32, 015502). In our tests it is 0.7 eV too wide in TiO₂, whose shell is empty, and in LiCoO₂, whose cobalt has no moment, it is 6.5 eV where HSE06 gives 4.2. Our DFT code then ran each of VASP's DD-RSH-CAM supercells again, with its own PAW files, starting from VASP's spins, and sought no other spin. The hybrid's energies and forces, the potentials for its size corrections and the perfect cell's levels are all our DFT code's. VASP's runs give only the shapes and heights of the defect's orbitals, which decide whether a state counts, and the atoms' shares of the spin.", "As the Fermi level rises through the gap, the defect's charge goes from +1 to 0. (+1/0) lies 1.85 eV above the valence-band top and 2.05 eV below the conduction-band bottom. No negative state was found to be stable in the gap.", "Counting from the valence-band top, the study from r²SCAN's energies, in HSE06's gap of 3.3 eV, has (+1/0) at 2.43 eV. That puts (+1/0) 0.86 eV below HSE06's conduction-band bottom.", "At a charge of +1, it has 1 O at 1.05 Å. At a charge of 0, with one unpaired electron and 90% of the atoms' spin on one V, it has 1 O at 1.00 Å.", "At a charge of +1, DD-RSH-CAM leaves a force of 1.0 eV/Å, net of any in the perfect cell, on an atom, so that state might gain up to some tenths of an eV by relaxing.", "The remaining notes are on the crystal's structure and ground state.", "The crystal's relaxation began in space group C2/c with 12 atoms in the primitive cell, and ended within 0.03 Å of the higher symmetry of space group I4_1/a.", "Without spin–orbit coupling, a wide gap in r²SCAN of an oxide of Bi is typically within about 10% of the measured edge of absorption."]}, "run_times": {"this_property": ["Our DFT code, r²SCAN DFPT permittivity and Born charges with their ground state (12 atoms, 96 k-points, further k-points of its own for the field's response): 16 s on 16 vCPUs (AMD EPYC).", "Our DFT code, RPA@r²SCAN dielectric matrix at one q-point with its ground state (12 atoms, 6 k-points, 636 empty bands, 150 eV screening cutoff): 9 s on 16 vCPUs (AMD EPYC).", "Our DFT code, DD-RSH-CAM single point (12 atoms, 75 k-points): 45 s on 16 vCPUs (AMD EPYC).", "Our DFT code, DD-RSH-CAM's screened stand-in single point with band energies (12 atoms, 75 k-points, bands at 7 k-points): 94 s on 16 vCPUs (AMD EPYC).", "Our DFT code, r²SCAN single point, 2 runs (12 atoms): 6 s (75 k-points) and 16 s (256 k-points) on 4 vCPUs (AMD EPYC).", "Our DFT code, r²SCAN single point with band energies (12 atoms, 75 k-points, bands at 125 k-points): 9 s on 16 vCPUs (AMD EPYC).", "Our DFT code, r²SCAN single point with band energies (12 atoms, 128 k-points, bands at 4 k-points): 12 s on 4 vCPUs (AMD EPYC).", "Our DFT code, HSE06 single point with band energies (12 atoms, 75 k-points, bands at 7 k-points): 92 s on 16 vCPUs (AMD EPYC).", "Our DFT code, r²SCAN DFPT Γ-point phonons, permittivity and Born charges with their ground state (12 atoms, 96 k-points, further k-points of its own for the field's response): 28 s on 16 vCPUs (AMD EPYC).", "Our DFT code, r²SCAN DFPT Γ-point phonons with their ground state (12 atoms, 384 k-points): 54 s on 16 vCPUs (AMD EPYC).", "pydefect, finite-size charge corrections, 16 runs: 2 to 3 s each on 4 vCPUs, summing to 38 s.", "Our DFT code, DD-RSH-CAM single point of a supercell, 4 runs (1 k-point): from 2.6 min (61 atoms) to 9.7 min (60 atoms) on 4 vCPUs (Intel Xeon), summing to 23 min.", "Its runs, timed or not, include those on the perfect crystal, and the semilocal search for the defect's structures."]}}